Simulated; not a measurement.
{"formula": "Tl2AgF8", "space_group": "C2/m", "property": "magnetic ground state among collinear orders", "method": {"name": "r²SCAN", "program": "dft", "known_error": "On insulators without a U in our tests, it told rightly whether a magnet has a net moment or is an antiferromagnet in 124 of 135, missed measured ordered moments by 0.4 μB on average, and gave an order to 9 of 22 that really have none. Its competing phases and elements may have used any of our builds. Put on one zero, their energies agreed within 0.13 meV per atom in nine of ten, but about one magnetic run in fifty ended in another state."}, "notes": ["The moments are spins alone, and a site's is that within a sphere whose radius is about 0.4 of its atom's shortest bond.", "A label such as F1 counts that element's sites, in the structure's order.", "The values with spin–orbit coupling rest on a further run, with no atom moved and the spins started along c. All the others leave it out."], "caution": "Some of these results are doubtful; see the notes after them.", "structure": {"cell": {"a": 9.355, "b": 6.802, "c": 5.157, "beta": 102.03}, "sites": [["Tl", "4i", 0.3206, 0, 0.5636], ["Ag", "2a", 0, 0, 0], ["F", "4i", 0.124, 0, 0.7217], ["F", "4i", 0.445, 0, 0.2446], ["F", "8j", 0.1681, 0.2002, 0.2685]], "relaxed_in": "r²SCAN", "starting_structure": "a calculated one from the Alexandria database"}, "values": {"magnetic_order": "antiferromagnetic", "kind_of_order_is_decided_in_this_method": true, "net_moment_μB_per_formula_unit": 0.0, "site_moments_μB": {"Ag": [0.55, -0.55], "F1": [0.1, -0.1]}, "with_spin_orbit": {"sizes_of_spin_moments_μB": {"Ag": 0.54}}, "without_it_on_the_same_k_points": {"sizes_of_spin_moments_μB": {"Ag": 0.55}}, "list_of_orders": [{"order": "the ground state's order (spins opposed in all of the Ag–Ag pairs at 5.16 Å and all at 5.78 Å)", "energy_meV_per_magnetic_atom": -11.2}, {"order": "spins opposed in none of the Ag–Ag pairs at 5.16 Å and all at 5.78 Å", "energy_meV_per_magnetic_atom": -8.7}, {"order": "spins opposed in all of the Ag–Ag pairs at 5.16 Å and half at 5.78 Å", "energy_meV_per_magnetic_atom": -7.1}, {"order": "spins opposed in none of the Ag–Ag pairs at 5.16 Å and half at 5.78 Å", "energy_meV_per_magnetic_atom": -4.9}, {"order": "parallel spins", "energy_meV_per_magnetic_atom": 0}]}, "ground_state": {"method": "r²SCAN", "program": "dft", "energy_above_hull_meV_per_atom": 38}, "notes_on_the_results": {"notes": ["By their coarse meshes of k-points, the list's energies can be several meV off.", "Spins are opposed in all of the Ag–Ag pairs at 5.16 Å and in all at 5.78 Å.", "This is the lowest state found from seven collinear starts. The list's distances and energies, per Ag, are from rougher runs with fewer k-points, on the structure relaxed from parallel spins. With the full k-points, and relaxed only where that promised a gain, this state lies 11.2 meV per Ag below parallel spins. Relaxing this order promised next to no gain, so its structure is the one to which the parallel start relaxed. The list leaves out further states, from −2.6 up.", "Without a U, the gap in r²SCAN of a compound with moments on an open d shell can be several times too narrow."]}}